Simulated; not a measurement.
{"formula": "LaAl3Ge3", "space_group": "R-3", "property": "relaxed structure and formation energy", "method": {"name": "r²SCAN", "program": "dft", "known_error": "On alloys and other crystals with few anions or none in our tests, it missed measured formation enthalpies by 0.05 eV per atom and volumes by 1.5% on average. Its competing phases and elements may have used one too. Put on one zero, their energies agreed within 0.13 meV per atom in nine of ten, but about one magnetic run in fifty ended in another state."}, "notes": ["A learned potential took the relaxation's first steps, and DFT finished it. No distortion of lower symmetry was looked for, except any that an order of spins or orbitals brings, so the crystal may be unstable against one.", "The hull is built from a list of measured and predicted phases of these elements, in the same method. Most of those were relaxed by a learned potential and then loosely by DFT, which in a few left the potential's cell as it was.", "The formation energy is relative to double hcp La, fcc Al and diamond Ge.", "Our list of phases has no other structure of this formula, so none was compared."], "caution": "Some of these results are doubtful; see the notes after them.", "structure": {"cell": {"a": 7.246, "c": 21.744}, "sites": [["La", "6c", 0, 0, 0.1661], ["Al", "18f", 0.0015, 0.3347, 0.6245], ["Ge", "18f", -0.0007, 0.6706, 0.5876]], "relaxed_in": "r²SCAN", "before_relaxation": {"source": "a calculated one from the Alexandria database", "space_group": "R-3", "cell": {"a": 7.292, "c": 21.597}, "sites": [["La", "6c", 0, 0, 0.1663], ["Al", "18f", 0.0003, 0.3386, 0.6241], ["Ge", "18f", 0.0002, 0.6764, 0.5857]]}}, "values": {"formation_energy_eV_per_atom": -0.383, "energy_above_hull_meV_per_atom": 9, "cohesive_energy_eV_per_atom": 4.15, "band_gap_eV": 0.0, "states_at_fermi_level_per_eV_per_atom": 0.04, "unenhanced_sommerfeld_coefficient_mJ_per_K2_per_mol_of_atoms": 0.1, "density_g_per_cm3": 4.41, "volume_Å3_per_atom": 23.54, "magnetic_order": "none", "dimensions_of_bonding": 3, "is_polar": false, "nearest_neighbours_Å": {"Al–Ge": 2.53, "La–Ge": 3.08}, "neighbours": {"La": "6 Ge (3 at 3.08 and 3 at 3.09 Å) [octahedron, angles 86 to 95°]", "Al": "4 Ge at 2.53 to 2.64 Å and 3 Al (2 at 3.02 and 1 at 3.05 Å)", "Ge": "4 Al at 2.53 to 2.64 Å and 2 La at 3.08 and 3.09 Å"}, "shortest_distances_of_other_pairs_Å": {"La–Al": 3.61}, "lowest_mixture_of_other_formulas": [{"formula": "LaAl2Ge2", "space_group": "P-3m1", "share_of_atoms": 0.714, "formation_energy_eV_per_atom": -0.549, "structure_is_from": "the Materials Project"}, {"formula": "Al", "share_of_atoms": 0.143}, {"formula": "Ge", "share_of_atoms": 0.143}], "energy_above_that_mixture_meV_per_atom": 9}, "notes_on_the_results": {"notes": ["The states at the Fermi level are averaged over about 0.1 eV. Its bands overlap so little that this average may be what gives it most of them, so they and the Sommerfeld coefficient are only rough.", "The relaxed crystal is itself among the listed phases, one from Alexandria.", "No moments survive from a start with parallel spins.", "Any gap is under 0.05 eV, as the valence and conduction bands touch or nearly do.", "Its bands, in r²SCAN, touch or overlap only slightly, and that functional can close a real gap."]}, "run_times": {"relaxation_and_ground_state": ["The learned potential PET-MAD, first guess at the structure, which DFT may not use (14 atoms): 10 s on 4 vCPUs (Intel Xeon).", "r²SCAN single point, 2 runs (14 atoms): 10 s (100 k-points, light settings) and 15 s (32 k-points, spin-polarised) on 4 vCPUs (AMD EPYC).", "r²SCAN single point, 2 runs (14 atoms): 10 s (320 k-points) and 10 s (100 k-points, spin-polarised, light settings) on 16 vCPUs (AMD EPYC).", "r²SCAN relaxation (14 atoms, 5×5×5 k-mesh, 5 steps): 9 s on 16 vCPUs (AMD EPYC).", "r²SCAN single point with band energies, 3 runs (14 atoms, 196 k-points): from 8 s (bands at 38 k-points) to 25 s (bands at 138 k-points) on 16 vCPUs (AMD EPYC), summing to 46 s.", "Together these used 22 vCPU-minutes."]}}